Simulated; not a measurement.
{"formula": "Ca2PtZn2", "space_group": "C2/c", "property": "relaxed structure and formation energy", "method": {"name": "r²SCAN", "program": "our DFT code", "known_error": "On alloys and other crystals with few anions or none in our tests, it missed measured formation enthalpies by 0.05 eV per atom and volumes by 1.5% on average. Its competing phases and elements may have used any of our builds. Put on one zero, their energies agreed within 0.13 meV per atom in nine of ten, but about one magnetic run in fifty ended in another state."}, "notes": ["The values with spin–orbit coupling rest on a further run, with no atom moved. All the others leave it out. In our tests on six compounds, our DFT code and VASP differed by 0.01 eV per atom on average in the coupling's effect on the formation energy.", "The hull is built from a list of measured and predicted phases of these elements, in the same method. Most of those were relaxed by a learned potential and then loosely by DFT, which in a few left the potential's cell as it was.", "In our tests the cohesive energies of 22 transition metals missed by 0.4 eV per atom on average, and a compound carries its elements' errors in proportion.", "The states at the Fermi level are averaged over about 0.1 eV.", "The formation energy is relative to fcc Ca, fcc Pt and hcp Zn."], "values": {"formation_energy_eV_per_atom": -0.597, "energy_above_hull_meV_per_atom": 42, "cohesive_energy_eV_per_atom": 3.16, "band_gap_eV": 0.0, "states_at_fermi_level_per_eV_per_atom": 0.4, "unenhanced_sommerfeld_coefficient_mJ_per_K2_per_mol_of_atoms": 0.95, "density_g_per_cm3": 6.24, "volume_Å3_per_atom": 21.61, "magnetic_order": "none", "formation_energy_with_spin_orbit_eV_per_atom": -0.586, "band_gap_with_spin_orbit_eV": 0.0, "states_at_fermi_level_with_spin_orbit_per_eV_per_atom": 0.42, "dimensions_of_bonding": 3, "is_polar": false, "nearest_neighbours_Å": {"Pt–Zn": 2.55, "Ca–Zn": 3.05}, "neighbours": {"Ca": "6 Zn at 3.05 to 3.19 Å, 3 Pt (1 at 3.17, 1 at 3.31 and 1 at 3.37 Å) and 5 Ca at 3.55 to 3.75 Å", "Pt": "4 Zn (2 at 2.55 and 2 at 2.56 Å) and 6 Ca (2 at 3.17, 2 at 3.31 and 2 at 3.37 Å)", "Zn": "2 Pt at 2.55 and 2.56 Å, 2 Zn at 2.75 and 3.04 Å and 6 Ca at 3.05 to 3.19 Å"}, "lowest_mixture_of_other_formulas": [{"formula": "Ca2PtZn3", "space_group": "P6_3/mmc", "share_of_atoms": 0.6, "formation_energy_eV_per_atom": -0.592, "structure_is_by_analogy": true}, {"formula": "Ca2PtZn", "space_group": "P2_1/m", "share_of_atoms": 0.4, "formation_energy_eV_per_atom": -0.71, "structure_is_from": "OQMD"}], "energy_above_that_mixture_meV_per_atom": 42}, "structure": {"cell": {"a": 9.976, "b": 5.854, "c": 7.643, "beta": 104.48}, "sites": [["Ca", "8f", 0.1531, 0.108, 0.1488], ["Pt", "4e", 0, 0.6706, 0.25], ["Zn", "8f", 0.1186, 0.3846, 0.4933]], "relaxed_in": "r²SCAN", "before_relaxation": {"source": "a calculated one from the Alexandria database", "space_group": "C2/c", "cell": {"a": 9.993, "b": 5.917, "c": 7.715, "beta": 104.95}, "sites": [["Ca", "8f", 0.1533, 0.109, 0.147], ["Pt", "4e", 0, 0.6804, 0.25], ["Zn", "8f", 0.1194, 0.3826, 0.4914]]}}, "notes_on_the_results": {"notes": ["DFT reaches this structure both by itself and after a learned potential has taken the relaxation's first steps. No distortion of lower symmetry was looked for, except any that an order of spins or orbitals brings, so the crystal may be unstable against one.", "Another structure of this formula, one from Alexandria in space group C2/m, lies 17 meV per atom below the crystal. That structure has a formation energy of −0.614 eV per atom and 22.4 Å³ per atom, and is listed with 10 atoms in its primitive cell. On its own mesh of k-points, that structure's gap is zero in r²SCAN.", "No lower state came from starting with parallel or opposed spins."]}, "run_times": {"relaxation_and_ground_state": ["The learned potential PET-MAD, first guess at the structure, which DFT may not use (10 atoms): 13 s on 4 vCPUs (Intel Xeon).", "Our DFT code, r²SCAN single point, 3 runs (10 atoms): from 11 s (144 k-points, light settings) to 28 s (48 k-points, spin-polarised) on 4 vCPUs (Intel Xeon), summing to 66 s.", "Our DFT code, r²SCAN single point, 9 runs: from 8 s (10 atoms, 400 k-points) to 21 s (20 atoms, 72 k-points, spin-polarised, light settings) on 16 vCPUs (AMD EPYC), summing to 1.8 min.", "Our DFT code, r²SCAN relaxation, 4 runs (10 atoms): from 6 s (72 k-points, 4 steps) to 17 s (400 k-points, 4 steps) on 16 vCPUs (AMD EPYC), summing to 47 s.", "Our DFT code, r²SCAN single point with band energies (10 atoms, 200 k-points, bands at 297 k-points): 17 s on 16 vCPUs (AMD EPYC).", "Our DFT code, r²SCAN single point with density of states (10 atoms, 90 k-points, 720-point k-mesh for the density of states): 16 s on 16 vCPUs (AMD EPYC).", "Our DFT code, r²SCAN+SOC single point with density of states (10 atoms, 90 k-points, 720-point k-mesh for the density of states): 44 s on 16 vCPUs (AMD EPYC).", "Together these used 68 vCPU-minutes."]}}